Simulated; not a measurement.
{"formula": "TiFeP", "space_group": "P2_1/m", "property": "magnetic ground state among collinear orders", "method": {"name": "r²SCAN", "program": "dft", "known_error": "On metals of V to Ni other than oxides and halides in our tests, it told rightly whether a magnet has a net moment or is an antiferromagnet in 82 of 96, made strong magnets' net moments 14% too large on average, and gave moments to 13 of 22 that have no magnetic order. Its competing phases and elements may have used any of our builds. Put on one zero, their energies agreed within 0.13 meV per atom in nine of ten, but about one magnetic run in fifty ended in another state."}, "notes": ["The moments are spins alone, and a site's is that within a sphere whose radius is about 0.4 of its atom's shortest bond.", "A label such as Ti1 counts that element's sites, in the structure's order.", "Moments that are too large can reverse the polarisation's sign, as they do in iron.", "r²SCAN puts the magnetic metals Cr, Fe and Co too low in energy beside many of their compounds, so one that has been made can seem unstable, most of all where that element is among its competing phases.", "In our tests r²SCAN made most magnetic metals' net moments too large, a few by over half. A weak moment can be several times too large, and even a large one may not be real."], "caution": "Some of these results are doubtful; see the notes after them.", "values": {"magnetic_order": "ferrimagnetic", "kind_of_order_is_decided_in_this_method": true, "net_moment_μB_per_formula_unit": 0.49, "magnetisation_T": 0.15, "site_moments_μB": {"Ti1": -0.21, "Ti2": -0.08, "Ti3": -0.11, "Fe1": 2.02, "Fe2": 1.85, "Fe3": -1.87}, "spin_polarisation_at_fermi_level_percent": -25, "list_of_orders": [{"order": "the ground state's order (spins opposed in none of the Fe1–Fe1 pairs at 2.54 Å, none of the Fe2–Fe2 pairs at 2.58 Å, all of the Fe1–Fe3 pairs at 2.65 Å and none of the Fe1–Fe2 pairs at 4.01 Å)", "energy_meV_per_magnetic_atom": -80}, {"order": "spins opposed in none of the Fe1–Fe1 pairs at 2.54 Å, none of the Fe2–Fe2 pairs at 2.58 Å, none of the Fe1–Fe3 pairs at 2.65 Å and all of the Fe1–Fe2 pairs at 4.01 Å", "energy_meV_per_magnetic_atom": -75}, {"order": "spins opposed in none of the Fe1–Fe1 pairs at 2.54 Å, none of the Fe2–Fe2 pairs at 2.58 Å, all of the Fe1–Fe3 pairs at 2.65 Å and all of the Fe1–Fe2 pairs at 4.01 Å", "energy_meV_per_magnetic_atom": -56}, {"order": "spins opposed in all of the Fe1–Fe1 pairs at 2.54 Å, all of the Fe2–Fe2 pairs at 2.58 Å, all of the Fe1–Fe3 pairs at 2.65 Å and none of the Fe1–Fe2 pairs at 4.01 Å", "energy_meV_per_magnetic_atom": -13.7}, {"order": "parallel spins", "energy_meV_per_magnetic_atom": 0}]}, "structure": {"cell": {"a": 6.193, "b": 3.417, "c": 10.655, "beta": 90.15}, "sites": [["Ti", "2e", 0.032, 0.25, 0.2139], ["Ti", "2e", 0.536, 0.25, 0.1164], ["Ti", "2e", 0.6497, 0.25, 0.4173], ["Fe", "2e", 0.009, 0.25, 0.5878], ["Fe", "2e", 0.1371, 0.25, 0.957], ["Fe", "2e", 0.633, 0.25, 0.706], ["P", "2e", 0.2455, 0.25, 0.4178], ["P", "2e", 0.2645, 0.25, 0.7513], ["P", "2e", 0.7564, 0.25, 0.9141]], "relaxed_in": "r²SCAN", "starting_structure": "a calculated one from the Alexandria database"}, "ground_state": {"method": "r²SCAN", "program": "dft", "energy_above_hull_meV_per_atom": 21}, "notes_on_the_results": {"notes": ["By their coarse meshes of k-points, the list's energies can be several meV off.", "The polarisation is averaged over about 0.1 eV, and is negative since it favours the minority spin.", "The crystal lies 21 meV per atom above another structure of this formula, one from the Materials Project in space group P-62m.", "Spins are parallel out to 2.58 Å, and opposed in all of the Fe1–Fe3 pairs at 2.65 Å and in none of the Fe1–Fe1 pairs at 3.42 Å.", "This is the lowest state found from 61 collinear starts. The list's distances and energies, per Fe, are from rougher runs with fewer k-points, on one structure close to the final one. With the two compared states relaxed and with the full k-points, this state lies 25 meV per Fe below the state whose large Fe spins are parallel. The list leaves out further states, from −47 up."]}}